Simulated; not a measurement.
{"formula": "KSc(SO4)2", "space_group": "P-3m1", "property": "effective masses", "method": {"name": "r²SCAN without spin–orbit coupling or phonons, as the bare bands' conductivity masses, averaged over each edge's carriers at 300 K", "program": "The DFT code and BoltzTraP2 26.3.1", "known_error": "We have no test on bands as narrow as its holes', whose masses depend strongly on the functional, and whose real carriers often hop as small polarons, while in our tests the electrons' masses of 12 semiconductors were 8% off HSE06's."}, "notes": ["A carrier's mass is the harmonic mean over directions.", "The distance to the next band is the least at one k-point, among the states within 0.1 eV of the edge.", "The remaining notes are on the crystal's structure and ground state.", "The gap in r²SCAN is typically 20 to 30% too narrow, by our tests."], "structure": {"cell": {"a": 5.244, "c": 7.539}, "sites": [["K", "1a", 0, 0, 0], ["Sc", "1b", 0, 0, 0.5], ["S", "2d", "1/3", "2/3", 0.2626], ["O", "2d", "1/3", "2/3", 0.0712], ["O", "6i", 0.1805, 0.8195, 0.3323]], "relaxed_in": "r²SCAN", "starting_structure": "a calculated one from the Materials Cloud three-dimensional crystals database, as copied in the data set Massive Atomic Diversity"}, "values": {"electron_mass_mₑ": 1.5, "electron_masses_by_direction_mₑ": {"in the ab plane": 1.1, "along c": 11}, "electron_density_of_states_mass_mₑ": 1.9, "effective_density_of_conduction_states_at_300_K_per_cm3": 6.5e+19, "conduction_bottom_at": "Γ", "distance_to_the_next_conduction_band_eV": 0.3, "hole_mass_mₑ": 4.3, "hole_masses_by_direction_mₑ": {"in the ab plane": 4.2, "along c": 4.6}, "hole_density_of_states_mass_mₑ": 17, "effective_density_of_valence_states_at_300_K_per_cm3": 1.7e+21, "valence_top_at": "M", "distance_to_the_next_valence_band_eV": 0.0}, "ground_state": {"method": "r²SCAN", "program": "dft", "energy_above_hull_meV_per_atom": 13, "magnetic_order": "none"}, "notes_on_the_results": {"notes": ["The remaining notes are on the crystal's structure and ground state.", "The crystal lies 13 meV per atom above another structure of this formula, one from the Materials Project in space group C2/m."]}, "run_times": {"this_property": ["r²SCAN single point with band energies, 2 runs (12 atoms, 75 k-points): 9 s (bands at 69 k-points) and 11 s (bands at 50 k-points) on 4 vCPUs (AMD EPYC).", "r²SCAN single point with band energies, 3 runs (12 atoms, 75 k-points): from 7 s to 10 s (both of those: bands at 320 k-points) on 16 vCPUs (AMD EPYC), summing to 25 s.", "BoltzTraP2, band interpolation and Boltzmann transport (12 atoms, 9 bands, 364 irreducible k-points): 7 s on 4 vCPUs (Intel Xeon).", "Together these used 8.5 vCPU-minutes."]}}